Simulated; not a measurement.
{"formula": "MnPd5P", "space_group": "P4/mmm", "property": "electric field gradients and quadrupole couplings", "method": {"name": "r²SCAN", "program": "dft", "known_error": "In our tests on 74 crystals, none a known magnet or with a U, 83 quadrupole couplings lay typically 10% from the measured ones, but small ones can be far off, and in four salts with nearly degenerate d orbitals Fe's Mössbauer splittings were mostly 1.6 to 3 times too large."}, "notes": ["The gradients are for atoms at rest. Vzz is the tensor's principal value of largest size. A coupling is the size of eQVzz/h, for the isotope's tabulated quadrupole moment Q (Stone, IAEA, INDC(NDS)-0833, 2021). A site's number counts its element's sites in the structure's order.", "The gradients are those of the magnetic state, whose order, uneven filling of the orbitals or slight distortion can give a site a gradient or an asymmetry that the structure's symmetry forbids. Where it makes a site's atoms differ, the largest is given. An NQR line leaves out the hyperfine field of that order, which would split it.", "The remaining notes are on the crystal's structure and ground state.", "r²SCAN can give a metal moments that are too large, or that the real one lacks, and can choose the wrong order."], "caution": "Some of these results are doubtful; see the notes after them.", "structure": {"cell": {"a": 3.904, "c": 6.85}, "sites": [["Mn", "1a", 0, 0, 0], ["Pd", "1c", 0.5, 0.5, 0], ["Pd", "4i", 0, 0.5, 0.2937], ["P", "1d", 0.5, 0.5, 0.5]], "relaxed_in": "r²SCAN", "starting_structure": "a calculated one, made by putting other elements into a structure from the Materials Project or the Crystallography Open Database and relaxing it with the learned potential PET-OMat"}, "values": {"sites": {"Mn": {"Vzz_1e21_V_per_m2": -0.13, "asymmetry": 0.0, "Vzz_axis": "along c", "isotope": "55Mn", "quadrupole_coupling_size_MHz": 0.998, "highest_NQR_line_MHz": 0.299}, "Pd1": {"Vzz_1e21_V_per_m2": null}, "Pd2": {"Vzz_1e21_V_per_m2": null}, "P": {"Vzz_1e21_V_per_m2": 0.57, "asymmetry": 0.0}}}, "ground_state": {"method": "r²SCAN", "program": "dft", "energy_above_hull_meV_per_atom": 0, "magnetic_order": "ferromagnetic"}, "notes_on_the_results": {"notes": ["In 10²¹ V/m², Vzz comes out as −3.94 (asymmetry 0.00) at Pd1 and −0.73 (asymmetry 0.07) at Pd2. That isn't given as a value, since it's what is left of large parts that cancel, on which our codes have disagreed.", "By Löwdin's projections, Mn's d orbitals hold 5.40 electrons, and dxy + dx²−y² − (dxz + dyz)/2 − dz² is −0.01, with z along the axis of Vzz. These counts move charge from anions to cations, so they compare only between sites with like neighbours, and to about 0.03 electron. A positive imbalance makes Vzz more positive, but uneven p orbitals, which aren't counted, often outweigh it.", "At P, a coarser mesh of k-points may change the gradient by up to a quarter, or by 0.04 × 10²¹ V/m² where it is small."]}, "run_times": {"this_property": ["r²SCAN single point with electric field gradients, 2 runs (7 atoms, spin-polarised): 30 s (1,728 k-points) and 56 s (3,600 k-points) on 16 vCPUs (AMD EPYC).", "r²SCAN single point (7 atoms, 968 k-points, spin-polarised): 68 s on 4 vCPUs (AMD EPYC).", "Together these used 27 vCPU-minutes."]}}